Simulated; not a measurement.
{"formula": "Tl2MnNp2Se6", "space_group": "C2/m", "property": "magnetic ordering temperature, exchange couplings and magnons", "method": {"name": "r²SCAN linear response, with a classical Monte Carlo", "program": "The DFT code and UppASD 6.0.2", "known_error": "On insulators it came within a fifth of the measured ordering temperature for 10 of 16 in our first test, but within a quarter for only 3 of 11 in a second, where it gave 0.5 to 5 times the measured one."}, "notes": ["These values belong to the calculated collinear order, which may well not be the real one, and another order would have others.", "The spins are turned slightly, with all the electrons free to relax, and the energy is mapped on E = −Σ J e·e over pairs of unit vectors, so a positive J favours parallel spins.", "The response is on a k-mesh of 60 points, with 232 empty bands and a smearing of 0.05 eV.", "The Curie–Weiss temperature is much rougher than an ordering temperature, and can have the wrong sign where couplings compete.", "For Cr, Mn, Fe and Ni, r²SCAN's couplings are about 1.1 to 1.7 times too strong (judging by Alaei et al., arXiv:2504.15764). Classical spins order too low, which partly hides that in the temperature.", "The remaining notes are on the crystal's structure and ground state.", "A partly filled 5f shell has several states in r²SCAN, and a calculation can end in one that is up to 0.1 eV per atom above the lowest, with another gap and another ranking of the magnetic orders.", "The ground state's moments on neptunium are the spins alone, without the orbital moments that spin–orbit coupling brings. The real moments on neptunium, and their order, may be quite different, or they may vanish.", "r²SCAN puts the filled 5f levels of neptunium too high and the empty ones too low, so the real gap may be much wider than r²SCAN's.", "r²SCAN+rVV10 can choose the wrong magnetic order, or give one to a crystal that really has none."], "caution": "Some of these results are doubtful; see the notes after them.", "structure": {"cell": {"a": 7.016, "b": 12.117, "c": 8.056, "beta": 106.96}, "sites": [["Tl", "4g", 0, 0.168, 0], ["Mn", "2c", 0, 0, 0.5], ["Np", "4h", 0, 0.3332, 0.5], ["Se", "4i", 0.2555, 0, 0.301], ["Se", "8j", 0.2326, 0.1641, 0.7032]], "relaxed_in": "r²SCAN+rVV10", "starting_structure": "a calculated one from the Alexandria database"}, "values": {"neel_temperature_K": null}, "ground_state": {"method": "r²SCAN+rVV10", "program": "dft", "energy_above_hull_meV_per_atom": 52, "magnetic_order": "antiferromagnetic"}, "notes_on_the_results": {"notes": ["Because of the f moments of Np, none of the figures below is given as a value.", "In this calculation it is an insulator. Its spins are Mn 4.85 and Np 3.04 μB, with what they induce around them. Spin–orbit coupling is left out, and the functional describes the f moments of Np badly, so what follows may be far from the truth.", "The chief couplings in meV, each with the first atom's number of such neighbours and how their spins lie: Mn–Np +3.30 (4 at 4.04 Å, parallel), +1.37 (2 at 4.04 Å, opposed), +0.83 (2 at 8.08 Å, opposed), +0.98 (4 at 8.09 Å, opposed), +0.66 (4 at 12.10 Å, parallel); Np–Np +2.51 (1 at 4.04 Å, parallel), +1.24 (2 at 4.04 Å, opposed), +0.20 (2 at 7.01 Å, opposed), +0.12 (2 at 7.01 Å, opposed), −0.09 (2 at 7.01 Å, parallel). They are chosen by strength, number and nearness, and the strongest left out is Np–Np −0.29 (2 at 12.13 Å, opposed), −0.01 (6 at 12.13 Å, 67% opposed).", "All of one atom's couplings add up to: Mn +6.02, Np +2.13 meV. In such a sum each counts as positive where it favours this order. The model fades them out between 7 and 14 Å, and each sum is of the faded ones, though the chief couplings are given whole. Pairs that the crystal's symmetry relates have different couplings in this order, which no Heisenberg model on a rigid lattice would give. The couplings are therefore averaged, and then add up to: Mn +2.60, Np +0.03 meV. In the model, parallel spins lie 8.7 meV per spin below this order, with the structure held.", "Cooled in UppASD, the model ends in another collinear order, 8.7 meV per spin below this order. That gain is 95.2% of the cooled state's energy. In that state the Mn–Np pairs at 4.04 Å that are opposed in this order have a mean cosine of +1.00, and the Mn–Np pairs at 8.09 Å that are opposed in this order have a mean cosine of +1.00. That is for the averaged couplings. With those that were calculated, a small turn lowers this order's energy markedly, so a canted state or another order may lie lower.", "In a classical Monte Carlo (UppASD) the cooled state orders at 51 K, against 72 K in mean field. That state isn't the collinear order that was calculated. Couplings from small turns may not hold so far from the calculated order, so they suggest only that turning some spins would lower it. In one direction its order has next to no stiffness, since its layers or chains are hardly coupled or since couplings cancel, and a lone layer or chain of such spins never quite orders. So the Monte Carlo's figure is only an estimate: the temperature at which the order spreads across the finite sample that was simulated, or across one of its layers. Whether and where the real crystal orders would depend on its anisotropy and on quantum fluctuations, which are left out. The Curie–Weiss temperature is +70 K for these classical spins.", "In our tests this response put near neighbours' couplings up to about 4 meV too far in favour of the order that it started from. With couplings as weak as these, that can decide whether the order is stable, and raise its temperature and its magnons' energies and speeds.", "With the same couplings, quantum spins that all had one S would have mean-field and Curie–Weiss temperatures (S + 1)/S times as large as these classical ones. But the model's moments differ in size, and if the real spins do too, no such factor holds.", "The remaining notes are on the crystal's structure and ground state.", "The ground state's band edges weren't searched for again with spin–orbit coupling, so its gap with that may be too wide."]}, "run_times": {"this_property": ["r²SCAN single point (22 atoms, 24 k-points, spin-polarised, light settings): 64 s on 16 vCPUs (Intel Xeon).", "r²SCAN single point with exchange couplings (22 atoms, 60 k-points, spin-polarised): 16 min on 32 vCPUs (AMD EPYC).", "UppASD, classical Heisenberg Monte Carlo temperature scan with the model's ground state (6 spins and 288 couplings per cell, supercells of some thousands of spins): 37 s on 16 vCPUs (AMD EPYC).", "Together these used 8.7 vCPU-hours."]}}